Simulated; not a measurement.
{"formula": "CuZnF4", "space_group": "I-4", "property": "refractive index and optical absorption", "method": {"name": "r²SCAN by independent particles, moved to HSE06's gap, without excitons, local fields, phonons or spin–orbit coupling", "program": "dft", "known_error": "We have no test on magnets, and in our tests on 54 other crystals with direct gaps over 1.2 eV, it missed the refractive index measured below the gap by 3% on average."}, "notes": ["The onsets share the error of HSE06's gap. In our tests on 44 magnetic insulators of 3d metals, HSE06 missed the measured gap, mostly an edge of absorption, by 0.7 eV on average, and was usually too wide.", "Coordinates of k are in the reciprocal axes of the conventional cell.", "The remaining notes are on the crystal's structure and ground state.", "r²SCAN can choose the wrong magnetic order, or give one to a crystal that really has none."], "caution": "Some of these results are doubtful; see the notes after them.", "values": {"refractive_index_at_long_wavelengths": 1.44, "electronic_permittivity": 2.06, "refractive_index_at_589_nm": 1.44, "refractive_index_at_589_nm_by_polarisation": {"across c": 1.47, "along c": 1.4}, "birefringence_at_long_wavelengths": 0.064, "birefringence_at_589_nm": 0.068, "abbe_number": 68, "onset_of_direct_absorption_at_1_per_μm_eV": 5.78, "onset_above_band_gap_eV": 0.43, "onset_of_direct_absorption_at_10_per_μm_eV": 7.04, "direct_absorption_at_589_nm_per_μm": 0, "efficiency_of_an_ideal_solar_cell_0.5_μm_thick_by_direct_absorption_percent": 0.0}, "structure": {"cell": {"a": 5.832, "c": 5.131}, "sites": [["Cu", "2a", 0, 0, 0], ["Zn", "2c", 0, 0.5, 0.25], ["F", "8g", 0.1501, 0.2836, 0.0276]], "relaxed_in": "r²SCAN", "starting_structure": "a calculated one from the Alexandria database"}, "ground_state": {"method": "r²SCAN", "program": "dft", "energy_above_hull_meV_per_atom": 148, "magnetic_order": "ferromagnetic", "kind_of_order_is_decided_in_this_method": false}, "notes_on_the_results": {"notes": ["Every transition is moved up by 3.05 eV, which makes the least direct gap 5.78 eV, as in HSE06. The band gap in HSE06 is 5.36 eV, and without a phonon or the flip of a spin nothing is absorbed between the two.", "The transition across r²SCAN's least direct gap, at the zone-boundary point k = (0.5, 0.5, 0), is forbidden or nearly so: its Kane energy 2|p|²/m is under 0.01 eV. No transition at that point up to 3.0 eV higher has a mean Kane energy of 1 eV.", "Up to 13 eV, the mean ε₂, smoothed by 0.1 eV, has 6 peaks, of which the lowest in energy and the most prominent are 0.17 at 6.4 eV, 1.0 at 8.0 eV, 1.3 at 8.7 eV and 1.1 at 10.6 eV.", "The shift exceeds the gap that it corrects, so the strength of the absorption near the edge is uncertain. Where that absorption is strong, the index is uncertain too, even at long wavelengths. In a magnet one shift for all transitions is crude, and those within an ion's own shell, which colour many such crystals, are missing.", "The remaining notes are on the crystal's structure and ground state.", "Another structure of this formula, one from the Materials Project in space group C2/c, lies 114 meV per atom below the crystal.", "The magnetic order is undecided, since the lowest states are too close to rank with confidence.", "Without a U, the gap in r²SCAN of a compound with moments on an open d shell can be several times too narrow."]}, "run_times": {"this_property": ["HSE06 single point with band energies (6 atoms, 108 k-points, bands at 3 k-points, spin-polarised): 13 s on 16 vCPUs (AMD EPYC).", "r²SCAN single point with independent-particle optics (6 atoms, 8×8×8 k-mesh, 50 bands, k·p interpolation between the k-points, spin-polarised): 90 s on 4 vCPUs (Intel Xeon).", "r²SCAN single point with independent-particle optics (6 atoms, 8×8×8 k-mesh, 1 k-point for the optics, 11 empty bands, spin-polarised): 93 s on 4 vCPUs (Intel Xeon).", "Together these used 16 vCPU-minutes."]}}